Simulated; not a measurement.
{"film": "amorphous In–Ga oxide (In:Ga = 1:5)", "defect": "one H in an oxygen vacancy", "method": "Plane-wave PAW DFT in VASP 6.6.1, with the potentials In_d, Ga_d_GW, Zn, O and H, at 450 eV, in a periodic amorphous cell of about 72 metal atoms, made self-consistent at the one k-point (¼, ¼, ¼). Each run begins with a rough one in PBEsol, which in a charged cell gives a BRMIX warning, as it starts from neutral atoms. Every run is a single point at a structure that r²SCAN relaxed in our DFT code, in a cell that a learned potential had quenched. A defect's structure is a minimum from a search about one site. It needn't be the lowest there, nor its charge the stable one. The cell has one defect for about 100 O, and a uniform background cancels any charge. Its O are matched to the perfect film's by the least movement, which also names any vacant site, and a distance from the defect is from the nearest of that site and its H. r²SCAN and LAK are meta-GGAs, and HSE06 is a screened hybrid. A quadrupole coupling, as NMR sees it, is C_Q = eQV_zz/h, where V_zz is the largest principal value in size of the electric field gradient at the nucleus, with the atoms at rest and no spin. η is that tensor's asymmetry, from 0 to 1, and near 1 the sign of C_Q means little. Q is 2.85783 for ²H, −25.58 for ¹⁷O, 772 for ¹¹⁵In, 107 for ⁷¹Ga and 122 for ⁶⁷Zn, in mb (Pyykkö, Mol. Phys. 116, 1328, 2018), the last good to 8%. The cores are frozen, so their polarisation is left out. The atoms described are any H, any hydroxyl's O, the nearest metal to any H on metal and, where electrons are trapped, the nearby metal or pair of metals whose spheres gain most s electrons in r²SCAN. Beside an H, those must also match the metals that hold the electrons in our DFT code. If that leaves no O or no metal, the most changed one is added, which is that within 4 Å whose 1s level the defect moves most, up or down. In, Ga and Zn count as bonded to O within 2.65, 2.35 and 2.5 Å, and to H within 2.45, 2.2 and 2.25, and H to O within 1.3.", "film's_making": "The film is modelled by 8 cubic, periodic and stoichiometric cells of 180 atoms, with no surface and no hydrogen of their own. A learned potential cooled each from a melt, at 10 K/ps from 1,900 to 700 K, at no pressure. r²SCAN relaxed the cells to zero pressure, though a cube keeps a shear stress of about 1 GPa, and aged them: it put a vacancy (neutral, and +2) or a proton at each O, or a hydride beside each metal atom, relaxed, undid that and relaxed again, and kept any form that was over 0.04 eV lower with no O–O or metal–metal bond. A wider search can still find lower ones. A sputtered or ALD film isn't made so, and its structure may differ.", "known_errors": "Against PySCF's r²SCAN with all electrons in 11 small molecules, the gradients at In, Ga and Zn were on average 10 to 12% too small with the usual potentials, and 2 to 4% with semicore ones, which free the next s and p shells. With either they were about 4% too small at O, and 3% too large at H. In four cells of amorphous InGaZnO₄, semicore potentials raised In's by 10%, Ga's by 9% and Zn's by 4%. No value here is corrected for that. In five defects' cells with the usual potentials, a cutoff of 600 eV or four k-points moved an element's in r²SCAN by under 1% on average. No larger cell was tried, and no second code has repeated a film.", "lab_check": "Against seven measured couplings of Zn, Ga and O in crystalline oxides and hydroxides, r²SCAN's median miss was 20%, which misses our bar of 15%, LAK's 20% and HSE06's 18%. r²SCAN's were 20 to 26% too small at three Ga, 43% at the one Zn, and up to 17% too large at three O. With semicore potentials, which we tried afterwards, its median miss was 18%. We found none at In or H, or in a film.", "series": "Quadrupole couplings: single H atoms in oxygen vacancies in amorphous In–Ga oxide (In:Ga = 1:5)", "cell": {"name": "cell 1, site 151", "atoms_with_no_defect": "In12 Ga60 O108", "side_Å": 12.97, "film's_density_g/cm³": 5.5}, "charge": "−1", "hydrogen_is": "H on metal", "metals_about_the_vacant_site_in_the_perfect_film": "Ga3", "atoms_within_4_Å_of_the_defect_or_described_below,_by_their_numbers_in_this_cell,_xyz_in_Å": "the vacant site: 0.70 -2.82 1.40; H 179: 0.00 0.00 0.00; Ga 58: -1.36 -0.53 -0.70; Ga 57: 2.19 -2.77 2.02; In 3: 1.14 -3.06 -0.34; O 168: 0.79 -1.08 2.09; Ga 55: 1.26 0.58 1.28; Ga 71: -0.94 -1.71 2.05; O 85: -0.95 -3.24 3.14; O 76: -2.50 0.76 0.29; O 165: 2.49 0.88 -0.07; O 154: -0.55 -1.86 -1.83; O 170: -0.06 2.57 -0.77; O 118: -1.36 0.73 -2.22; O 176: -0.04 1.61 2.22; O 95: 2.15 -4.29 3.22; O 115: 3.41 -2.77 0.62; O 79: -1.87 -2.08 0.46; Ga 56: -1.78 2.40 -0.24; Ga 42: -1.27 -4.93 2.40; Ga 51: 0.13 1.91 -2.43; O 156: 2.84 -1.99 3.57; O 152: 0.19 -5.89 1.98; O 141: 0.84 -5.17 -0.87; O 157: 1.32 0.59 -2.98; O 92: 2.10 -1.86 -1.86; Ga 49: 0.76 -1.21 -3.10; O 97: -1.78 -5.16 0.60; In 11: 3.17 0.19 -1.91; O 98: -2.03 -0.57 3.08; Ga 31: 1.51 -5.99 3.24; Ga 33: -2.58 -3.70 -0.27; Ga 53: -0.73 -3.16 4.98; Ga 46: -1.20 1.07 3.57; Ga 65: -0.18 -6.44 0.05; O 122: 3.19 0.66 2.32; Ga 59: 2.64 -3.33 4.86", "about_this_form": ["A wider search in r²SCAN has since found a lower form at this site and charge.", "Its H is bonded as at charge +1, and metals nearby trap the two further electrons. Except in Ga-rich films with no In, such forms nearly always lie over their site's form at +1 in HSE06, even with the Fermi level at the conduction edge."], "nuclei": [{"nucleus": "²H of atom 179", "is": "an H on metal", "neighbours_(and_how_many_O_each_metal_has)": "Ga at 1.62 Å (4 O), Ga at 1.89 Å (4 O); nearest O at 2.48 and 2.63 Å", "C_Q_MHz": {"r²SCAN": 0.09, "LAK": 0.093, "HSE06": 0.093}, "η": {"r²SCAN": 0.04, "LAK": 0.03, "HSE06": 0.04}}, {"nucleus": "¹⁷O of atom 170", "is": "the most changed O within 4 Å", "neighbours_(and_how_many_O_each_metal_has)": "Ga at 1.80 Å (4 O), Ga at 1.80 Å (4 O)", "from_the_defect_Å": 2.68, "in_the_perfect_film": "Ga at 1.87 Å (4 O), Ga at 1.88 Å (4 O), Ga at 1.97 Å (5 O)", "moved_from_there_Å": 0.36, "in_the_perfect_film_in_r²SCAN": {"C_Q_MHz": 5.64, "η": 0.1}, "C_Q_MHz": {"r²SCAN": 5.31, "LAK": 5.05, "HSE06": 5.44}, "η": {"r²SCAN": 0.86, "LAK": 0.88, "HSE06": 0.87}}, {"nucleus": "⁷¹Ga of atom 58", "is": "the nearest metal to an H on metal", "neighbours": "O at 1.93, 1.97, 1.98 and 2.00 Å; H at 1.62 Å; nearest metal Ga at 2.99 Å", "from_the_defect_Å": 1.62, "in_the_perfect_film": "O at 1.90, 1.95, 1.98, 1.98 and 1.98 Å; nearest metal Ga at 2.79 Å", "moved_from_there_Å": 0.13, "in_the_perfect_film_in_r²SCAN": {"C_Q_MHz": 13.6, "η": 0.12}, "C_Q_MHz": {"r²SCAN": -8.5, "LAK": -8.6, "HSE06": -9.0}, "η": {"r²SCAN": 0.37, "LAK": 0.36, "HSE06": 0.42}}, {"nucleus": "¹¹⁵In of atom 3", "is": "a metal with a share of the trapped electrons", "neighbours": "O at 2.16, 2.19, 2.48 and 2.56 Å; nearest metal Ga at 2.61 Å", "from_the_defect_Å": 1.82, "in_the_perfect_film": "O at 2.05, 2.05, 2.12, 2.29 and 2.32 Å; nearest metal Ga at 2.93 Å", "moved_from_there_Å": 0.25, "s_electrons_gained_in_r²SCAN": 0.25, "in_the_perfect_film_in_r²SCAN": {"C_Q_MHz": -292, "η": 0.58}, "C_Q_MHz": {"r²SCAN": 296, "LAK": 301, "HSE06": 313}, "η": {"r²SCAN": 0.91, "LAK": 0.96, "HSE06": 0.92}}], "other_atoms_within_4_Å": {"columns": "the atom (and its neighbours), its distance from the defect in Å, C_Q in MHz in the perfect film in r²SCAN, the same here in r²SCAN, LAK and HSE06, and η here in r²SCAN", "rows": ["Ga 57 (4 O) 1.62 -19.3 -21.2 -21.5 -21.8 0.56", "O 168 (Ga3) 1.87 5.99 5.60 5.27 5.92 0.79", "Ga 55 (4 O and 1 H, was 5 O) 1.89 -24.7 -27.1 -27.5 -28.4 0.77", "Ga 71 (4 O, was 5 O) 2.08 14.9 -13.8 -14.0 -14.6 0.67", "O 85 (Ga3) 2.43 6.42 6.44 6.05 6.66 0.18", "O 76 (Ga3) 2.63 6.25 5.88 5.57 6.04 0.43", "O 165 (InGa2) 2.64 5.43 -5.37 -5.08 -5.56 0.94", "O 154 (InGa3) 2.67 -0.82 2.22 2.12 2.32 0.64", "O 118 (Ga3) 2.70 4.93 4.56 4.34 4.69 0.26", "O 176 (Ga3) 2.75 5.86 6.09 5.78 6.27 0.51", "O 95 (Ga3) 2.75 4.73 4.76 4.35 4.96 0.53", "O 115 (InGa2) 2.83 5.20 -6.11 -5.66 -6.36 0.20", "O 79 (Ga3) 2.84 6.15 6.67 6.39 6.84 0.58", "Ga 56 (4 O) 3.00 13.1 -19.6 -19.6 -20.5 0.37", "Ga 42 (4 O) 3.05 23.6 -24.1 -24.0 -24.9 0.88", "Ga 51 (4 O) 3.10 20.5 22.8 22.8 23.6 0.96", "O 156 (Ga3) 3.16 4.41 5.27 4.82 5.54 0.23", "O 152 (Ga3) 3.17 6.26 6.15 5.79 6.34 0.04", "O 141 (InGa2) 3.27 5.81 4.92 4.49 5.15 0.70", "O 157 (InGa2) 3.31 4.83 4.94 4.63 5.11 0.80", "O 92 (In2Ga2) 3.37 1.95 1.85 1.71 1.93 0.66", "Ga 49 (5 O) 3.41 -15.6 12.4 12.5 12.8 0.84", "O 97 (Ga4, was Ga3) 3.50 3.06 2.53 2.41 2.64 0.45", "In 11 (6 O) 3.70 -213 221 219 231 0.93", "O 98 (Ga3) 3.73 7.23 6.59 6.21 6.77 0.21", "Ga 31 (4 O) 3.75 -15.1 17.6 17.6 18.3 0.99", "Ga 33 (4 O) 3.78 -16.0 -16.9 -16.9 -17.6 0.29", "Ga 53 (4 O) 3.86 -9.1 6.9 6.9 7.3 0.44", "Ga 46 (4 O) 3.92 10.0 9.4 9.3 9.6 0.83", "Ga 65 (5 O) 3.97 15.5 18.2 18.2 18.5 0.40", "O 122 (Ga4, was Ga3) 4.00 4.64 1.50 -1.46 1.52 0.94", "Ga 59 (5 O) 4.00 10.6 -12.3 -12.4 -12.8 0.94"]}, "run_times": ["r²SCAN ground state, with core levels and field gradients, in VASP, 2 runs (180 atoms): 590 to 781 s each on 16 vCPUs (AMD EPYC, Intel Xeon).", "LAK ground state, with core levels and field gradients, in VASP (180 atoms): 885 s on 16 vCPUs (Intel Xeon).", "HSE06 ground state, with core levels and field gradients, in VASP (180 atoms): 4,621 s on 16 vCPUs (AMD EPYC)."]}